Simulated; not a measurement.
{"material": "amorphous La₂O₃", "defect": "interstitial Au", "method": "These results are calculated by density functional theory, in the hybrid HSE06 unless a key names another functional. The film is modelled by 6 periodic cells, with no surface, which were chosen from 9 for a low energy and a wide gap. First the learned potential PET-MAD-S 1.6 quenched them from the melt at about 400 K/ps, with springs to keep hot anions from pairing. r²SCAN then aged each by keeping whichever of over 100 local disturbances lowered it, and r²SCAN+rVV10 relaxed it to zero stress. Plain r²SCAN then relaxed its atoms once more. Each site is a random hollow of a cell. The film only relaxes about the defect, and isn't melted or annealed with it, so an impurity that was there during growth may be bonded otherwise. The search can move the defect by a bond or more, and to another place at each charge. Our plane-wave PAW DFT code relaxed each charge at fixed volume and spin, first in r²SCAN (500 eV) from distorted starts and from the neighbouring charges' structures, and then in HSE06 (450 eV) from the best of those, at Γ. Spin–orbit coupling and zero-point motion are left out. Charged cells have Kumagai and Oba's correction, and vertical levels that of Gake et al., both in our own code, with the film's dielectric constants from perturbation theory in r²SCAN, at Γ in one to three of its cells.", "known_error": "In our tests, mostly on vacancies, H and main-group guests in oxides and nitrides, a site's thermodynamic level in HSE06 moved by 0.05 eV in VASP at the same structures (root mean square), by 0.2 in a cell four times as large, and by 0.2 with 60% more starts, which moved a mean of six sites by 0.1. Most hardly moved, and a few by 1 eV or more. Those starts moved HSE06's vertical levels by 0.4 eV, and formation energies in both HSE06 and r²SCAN by 0.2, apart from two sites in Si₃N₄. Where we compared them, HSE06's gaps of such cells lay from about 1.5 eV under measured ones (SiO₂ and AlN) to about 1 over (Nb₂O₅), so whether a level near an edge is in a real film's gap isn't settled.", "check_against_measurements": "In HSE06, eleven vertical levels in amorphous oxides were 0.9 eV from measured absorption, photoemission and detrapping energies (root mean square), which misses our bar of 0.6, though an absorption also has the attraction that these leave out. The error in a change was 1.2 eV, against 2.1 for predicting none. HSE06's thermodynamic levels in two silicate glasses failed against redox potentials in melts: under 80% of pairs were in order, and changes were worse than predicting none. A melt compensates each charge and these cells don't, and the errors follow the defect's charge, by about 1 eV for each unit.", "definitions": "A level is the Fermi level at which two relaxed charges are equal in energy, whatever barrier lies between them. A vertical level keeps the atoms of its first charge, and has no attraction between electron and hole. Each method's edges are its own highest filled and lowest empty levels of the same cell with nothing added. They can be tail states, and they and the film's own traps can lie on the miscoordinated atoms that a fast quench leaves. U is the level at which a charge gains an electron less that at which it loses one. It is given only at sites where every carrier is on or beside the defect, and the spin on the Au changes in both steps with no bond between anions made or broken, so its mean needn't be the difference of the mean levels. A carrier counts as spread if under about half of it lies in a sphere of 15 atoms' volume. So small a cell can't hold a shallow, hydrogen-like state. A state with no unpaired electron is spin-restricted. Each method has its own state of each charge, which is the lowest that it found, except that one with a spread carrier has to be 0.7 eV lower to count, and one with a carrier trapped elsewhere 0.5 eV. Charges that weren't tried can be lower, as the film itself can trap further carriers. A bond is any contact within 0.45 Å of the covalent radii's sum that no third atom bridges at over 80°. Formation energies have the Fermi level at the method's own valence edge, and exchange atoms with fcc Au. They leave out what the glass itself gained, where undoing the defect shows a gain. If the Au held all the change, its formal valence would be the charge. An atom's spin or share is that in its Voronoi cell.", "charges_tried": ["+3", "+2", "+1", "0", "−1"], "site": "2 of 6", "place_angstrom": [1.36, 10.8, 0.26], "the_host_cells_atoms_by_number_of_bonds_in_r2scan": {"La": {"5": 3, "6": 22, "7": 17}, "O": {"3": 2, "4": 45, "5": 16}}, "structure_before_relaxing_made_from_the_r2scan_host": {"lattice_angstrom": [[12.335, 0.01, 0.877], [-0.002, 11.913, -0.196], [0.878, -0.191, 12.396]], "positions_angstrom": {"La1": [11.72, 5.11, 2.46], "La2": [-0.55, 11.29, 6.89], "La3": [0.9, 1.71, 1.1], "La4": [11.91, 8.24, 10.0], "La5": [2.47, 1.95, 6.88], "La6": [9.35, 4.81, 5.57], "La7": [5.28, 7.83, 4.28], "La8": [2.35, 6.82, 10.93], "La9": [1.89, 8.21, 2.51], "La10": [5.73, 7.85, 12.79], "La11": [8.53, 6.84, 8.87], "La12": [2.26, 8.27, 6.53], "La13": [7.99, 1.18, 5.45], "La14": [11.58, 1.24, 11.37], "La15": [8.39, 9.95, 6.96], "La16": [6.01, 4.24, 5.28], "La17": [12.45, 4.73, 8.74], "La18": [10.78, 10.87, 4.15], "La19": [6.68, 4.96, 1.93], "La20": [8.9, 7.6, 3.57], "La21": [12.09, 2.6, 5.4], "La22": [7.6, 1.67, 12.26], "La23": [9.28, 2.29, 2.24], "La24": [8.81, 10.61, 10.52], "La25": [4.78, 1.64, 3.23], "La26": [5.71, 0.94, 9.25], "La27": [4.99, 11.0, 5.89], "La28": [4.18, 5.23, 8.03], "La29": [11.47, 10.15, 0.89], "La30": [1.86, 11.37, 3.78], "La31": [7.36, 10.86, 2.18], "La32": [6.46, 4.61, 10.71], "La33": [4.02, 11.33, 0.02], "La34": [5.31, 8.68, 8.92], "La35": [8.42, 8.11, 0.33], "La36": [2.36, 10.85, 9.66], "La37": [3.16, 4.82, 1.18], "La38": [2.68, 2.66, 10.33], "La39": [10.42, 4.86, 11.69], "La40": [9.26, 2.66, 8.71], "La41": [11.43, 7.8, 6.16], "La42": [2.6, 4.99, 4.57], "O43": [13.7, 0.99, 9.83], "O44": [10.68, 9.62, 11.58], "O45": [9.04, 0.3, 3.48], "O46": [5.75, 0.48, 1.49], "O47": [4.12, 3.51, 6.28], "O48": [9.9, 0.02, 6.37], "O49": [3.83, 12.54, 10.68], "O50": [4.22, 10.81, 8.15], "O51": [10.41, 9.34, 8.23], "O52": [6.82, 8.51, 2.63], "O53": [7.16, 2.91, 3.63], "O54": [9.44, 6.22, 1.58], "O55": [1.07, 9.84, 7.94], "O56": [4.53, 5.93, 11.65], "O57": [6.68, -0.18, 10.95], "O58": [13.6, 3.72, 6.82], "O59": [6.92, 11.98, 7.09], "O60": [12.28, 0.83, 3.84], "O61": [8.77, 4.7, 9.81], "O62": [4.46, 9.42, 14.0], "O63": [2.85, 0.79, 2.04], "O64": [1.49, 7.08, 4.57], "O65": [8.97, 3.46, 13.06], "O66": [13.6, 8.9, 11.7], "O67": [9.36, 6.72, 6.78], "O68": [0.82, 0.82, 5.74], "O69": [2.44, 3.52, 12.39], "O70": [7.61, 9.08, 9.07], "O71": [3.99, 6.8, 2.36], "O72": [4.2, 6.32, 5.82], "O73": [7.81, 3.28, 6.62], "O74": [9.55, 9.46, 2.18], "O75": [2.21, 4.11, 8.59], "O76": [9.97, 7.04, 10.69], "O77": [10.15, 0.45, 9.63], "O78": [0.04, 12.14, -0.8], "O79": [4.74, 3.26, 9.47], "O80": [6.17, 6.3, 8.95], "O81": [8.75, 0.69, 0.34], "O82": [6.63, 6.41, 0.06], "O83": [4.5, 4.07, 3.35], "O84": [7.11, 6.02, 4.21], "O85": [11.06, 3.02, 0.91], "O86": [7.36, 2.37, 10.06], "O87": [0.24, 6.95, 7.19], "O88": [5.2, 3.7, 0.49], "O89": [6.73, 9.67, 0.01], "O90": [1.15, 6.62, 0.94], "O91": [3.41, 9.48, 4.81], "O92": [10.41, 3.51, 3.92], "O93": [3.61, 9.33, -1.38], "O94": [6.29, -0.03, 4.3], "O95": [11.18, 3.22, 10.17], "O96": [3.25, 7.37, 8.6], "O97": [12.62, 5.98, 11.01], "O98": [12.51, -1.95, 6.03], "O99": [9.59, 9.13, 5.15], "O100": [1.11, 3.88, 2.87], "O101": [6.24, 9.04, 6.2], "O102": [10.73, 3.74, 7.1], "O103": [12.7, 9.93, 2.89], "O104": [10.87, 6.38, 4.28], "O105": [3.54, 0.73, 5.07], "Au106": [1.36, 10.8, 0.26]}}, "gap_in_hse06_ev": 4.82, "gap_in_r2scan_ev": 3.8, "levels": [{"charges": "+3/+2", "above_valence_edge_in_hse06_ev": 2.36, "below_conduction_edge_in_hse06_ev": 2.46, "above_valence_edge_in_r2scan_ev": 1.64}, {"charges": "+2/+1", "above_valence_edge_in_hse06_ev": 1.63, "below_conduction_edge_in_hse06_ev": 3.19, "above_valence_edge_in_r2scan_ev": 1.03}, {"charges": "+1/0", "above_valence_edge_in_hse06_ev": 3.99, "below_conduction_edge_in_hse06_ev": 0.84, "above_valence_edge_in_r2scan_ev": 3.08}, {"charges": "0/−1", "above_valence_edge_in_hse06_ev": 2.11, "below_conduction_edge_in_hse06_ev": 2.72, "above_valence_edge_in_r2scan_ev": 1.33}, {"charges": "+3/+1", "above_valence_edge_in_hse06_ev": 2.0, "below_conduction_edge_in_hse06_ev": 2.83, "above_valence_edge_in_r2scan_ev": 1.34}, {"charges": "+1/−1", "above_valence_edge_in_hse06_ev": 3.05, "below_conduction_edge_in_hse06_ev": 1.78, "above_valence_edge_in_r2scan_ev": 2.21}], "vertical_levels": [{"from_charge": "+3", "to_charge": "+2", "above_valence_edge_in_hse06_ev": 4.04, "below_conduction_edge_in_hse06_ev": 0.78}, {"from_charge": "+2", "to_charge": "+3", "above_valence_edge_in_hse06_ev": 0.76, "below_conduction_edge_in_hse06_ev": 4.07}, {"from_charge": "+2", "to_charge": "+1", "above_valence_edge_in_hse06_ev": 3.54, "below_conduction_edge_in_hse06_ev": 1.29}, {"from_charge": "+1", "to_charge": "+2", "above_valence_edge_in_hse06_ev": 0.07, "below_conduction_edge_in_hse06_ev": 4.75}, {"from_charge": "0", "to_charge": "+1", "above_valence_edge_in_hse06_ev": 2.07, "below_conduction_edge_in_hse06_ev": 2.76}, {"from_charge": "0", "to_charge": "−1", "above_valence_edge_in_hse06_ev": 4.12, "below_conduction_edge_in_hse06_ev": 0.71}, {"from_charge": "−1", "to_charge": "0", "above_valence_edge_in_hse06_ev": 0.73, "below_conduction_edge_in_hse06_ev": 4.1}], "u_by_charge_in_hse06_ev": {"+2": -0.73, "+1": 2.36, "0": -1.88}, "gained_by_the_glass_itself_in_hse06_ev": 0.04, "gained_by_the_glass_itself_in_r2scan_ev": 0.04, "states_in_hse06": [{"charge": "+3", "unpaired_electrons": 0, "carriers": "on or beside the defect", "lowest_of_the_charges_tried_at_fermi_levels": "below 2.00 eV", "formation_energy_in_r2scan_ev": -3.32, "correction_included_in_hse06_ev": 1.21, "bonds_of_the_added_Au": "O at 1.98, O at 2.00, O at 2.00, O at 2.00, La at 3.57 Å", "unpaired_electrons_tried_in_either_method": [0, 2], "starts": {"HSE06": 2, "r²SCAN": 11}, "largest_force_ev_per_angstrom": 0.02, "relaxed_positions_of_atoms_that_moved_over_0.15_angstrom": {"La1": [12.07, 4.69, 2.2], "La2": [-0.59, 11.29, 6.72], "La3": [1.23, 1.09, 0.9], "La4": [11.61, 8.33, 10.08], "La6": [9.5, 4.57, 5.24], "La7": [5.12, 7.89, 4.14], "La8": [2.16, 6.58, 10.68], "La9": [1.12, 7.69, 2.71], "La10": [4.94, 7.62, 13.01], "La11": [8.42, 6.71, 8.72], "La12": [2.24, 8.39, 6.73], "La13": [8.24, 1.35, 5.56], "La14": [11.7, 1.59, 11.14], "La15": [8.35, 9.87, 6.57], "La16": [6.08, 4.44, 5.29], "La17": [12.53, 4.93, 8.76], "La18": [10.88, 10.78, 4.08], "La20": [9.13, 7.47, 3.21], "La21": [12.33, 2.46, 5.24], "La22": [7.71, 1.51, 12.27], "La24": [8.77, 10.77, 9.81], "La27": [5.09, 11.15, 5.96], "La29": [10.33, 10.72, 0.62], "La30": [2.06, 11.2, 3.87], "La31": [7.1, 10.76, 2.81], "La32": [6.34, 4.44, 10.77], "La33": [4.25, 11.16, 0.07], "La34": [5.31, 8.7, 9.42], "La35": [7.48, 8.21, 0.05], "La36": [2.23, 11.0, 9.72], "La37": [3.2, 4.59, 1.23], "La38": [2.89, 2.91, 10.45], "La39": [10.26, 4.98, 11.66], "La40": [9.17, 2.85, 8.62], "La41": [11.37, 7.69, 6.3], "La42": [2.7, 5.05, 4.68], "O43": [13.98, 1.33, 9.93], "O44": [9.95, 9.7, 11.34], "O45": [9.14, 0.23, 3.36], "O46": [5.93, 0.31, 1.59], "O47": [4.09, 3.67, 6.25], "O48": [9.87, -0.3, 6.23], "O49": [3.72, 12.37, 11.15], "O50": [4.32, 10.8, 8.31], "O51": [10.29, 9.34, 8.11], "O52": [5.67, 8.91, 2.0], "O53": [7.79, 3.3, 3.75], "O54": [8.56, 6.39, 1.22], "O55": [0.95, 9.98, 8.0], "O56": [4.02, 5.15, 11.25], "O57": [6.7, -0.34, 10.97], "O59": [7.1, 12.02, 7.18], "O60": [12.55, 0.52, 3.79], "O61": [8.53, 4.72, 9.87], "O62": [3.26, 9.32, 14.04], "O63": [3.11, 0.48, 2.13], "O64": [1.38, 7.01, 4.91], "O66": [13.08, 9.14, 11.83], "O67": [9.92, 6.01, 7.03], "O69": [2.38, 3.09, 12.7], "O70": [7.45, 9.05, 8.57], "O71": [3.42, 6.72, 2.68], "O72": [4.43, 6.41, 5.87], "O73": [7.71, 3.52, 6.66], "O74": [8.76, 9.36, 1.84], "O75": [2.21, 4.63, 8.97], "O76": [9.58, 7.1, 10.64], "O77": [10.32, 0.53, 9.42], "O78": [-0.22, 12.2, -0.97], "O79": [4.79, 3.05, 9.26], "O80": [6.12, 6.33, 9.09], "O81": [9.13, 0.81, 0.19], "O82": [5.74, 6.24, 0.25], "O83": [4.7, 4.08, 3.35], "O84": [7.16, 6.28, 4.05], "O85": [10.87, 3.46, 0.56], "O86": [7.45, 2.18, 10.08], "O87": [0.24, 7.18, 7.41], "O88": [5.12, 3.33, 0.5], "O89": [5.42, 9.02, -0.86], "O90": [1.26, 6.45, 0.72], "O91": [3.55, 9.56, 5.07], "O92": [10.8, 3.39, 3.63], "O93": [2.65, 9.32, -1.12], "O94": [6.33, 0.54, 4.52], "O95": [11.08, 3.49, 9.87], "O97": [12.32, 6.14, 10.98], "O98": [12.56, -2.1, 5.77], "O99": [9.7, 8.87, 4.99], "O100": [1.44, 4.02, 2.97], "O101": [6.59, 9.62, 4.93], "O102": [10.35, 2.82, 6.41], "O103": [11.92, 9.52, 2.29], "O104": [11.13, 6.44, 3.93], "Au106": [1.09, 9.48, 0.13]}}, {"charge": "+2", "unpaired_electrons": 1, "carriers": "on or beside the defect", "formation_energy_in_r2scan_ev": -1.68, "correction_included_in_hse06_ev": 0.69, "bonds_of_the_added_Au": "O at 2.05, O at 2.07, O at 2.20, O at 2.39 Å", "atoms_with_most_spin": [{"atom": "Au106", "spin": 0.42}, {"atom": "O103", "spin": 0.24, "from_the_added_atom_angstrom": 2.2, "bonds": "Au at 2.20, La at 2.37, La at 2.52, La at 2.70 Å"}, {"atom": "O93", "spin": 0.18, "from_the_added_atom_angstrom": 2.4, "bonds": "Au at 2.39, La at 2.46, La at 2.47, La at 2.61, La at 3.04 Å"}], "other_minima": [{"uncorrected_energy_over_this_in_hse06_ev": 0.22, "unpaired_electrons": 1}], "unpaired_electrons_tried_in_either_method": [1], "starts": {"HSE06": 3, "r²SCAN": 14}, "largest_force_ev_per_angstrom": 0.029, "relaxed_positions_of_atoms_that_moved_over_0.15_angstrom": {"La1": [11.97, 4.76, 2.45], "La3": [1.23, 1.18, 1.0], "La4": [11.68, 8.32, 10.03], "La5": [2.67, 1.88, 6.93], "La6": [9.48, 4.84, 5.44], "La7": [5.13, 7.79, 4.4], "La8": [2.16, 6.58, 10.72], "La9": [1.31, 7.88, 2.68], "La10": [4.99, 7.57, 12.86], "La11": [8.37, 6.63, 8.8], "La12": [2.15, 8.39, 6.61], "La13": [8.19, 1.2, 5.56], "La14": [11.72, 1.58, 11.28], "La15": [8.06, 9.3, 6.54], "La18": [10.95, 10.99, 4.14], "La20": [8.91, 7.63, 3.36], "La21": [12.17, 2.47, 5.52], "La22": [7.79, 1.51, 12.25], "La24": [8.83, 10.77, 9.68], "La25": [4.91, 1.7, 3.29], "La26": [5.71, 0.79, 9.36], "La29": [10.52, 10.63, 0.61], "La30": [2.12, 11.3, 3.87], "La31": [7.2, 10.8, 2.57], "La32": [6.34, 4.41, 10.76], "La33": [4.25, 11.2, 0.16], "La35": [7.69, 8.21, -0.02], "La36": [2.26, 11.02, 9.71], "La37": [3.14, 4.59, 1.26], "La38": [2.87, 2.83, 10.48], "O43": [13.92, 1.3, 9.98], "O44": [10.1, 9.71, 11.25], "O46": [5.94, 0.49, 1.57], "O48": [10.43, 0.71, 6.14], "O49": [3.83, 12.47, 10.98], "O50": [4.2, 11.04, 8.19], "O51": [10.23, 9.57, 8.03], "O52": [7.0, 9.16, 4.22], "O53": [7.34, 3.03, 3.64], "O54": [8.58, 6.45, 1.3], "O55": [0.97, 9.96, 7.96], "O56": [4.11, 5.31, 11.41], "O57": [6.75, -0.45, 11.01], "O58": [13.7, 3.63, 7.02], "O59": [7.26, 11.66, 7.17], "O60": [12.61, 0.74, 3.87], "O61": [8.58, 4.63, 9.9], "O62": [3.52, 9.39, 14.0], "O63": [3.15, 0.59, 2.14], "O64": [1.42, 7.01, 4.81], "O66": [13.21, 9.14, 11.74], "O67": [9.04, 6.92, 6.56], "O68": [1.03, 0.75, 5.81], "O69": [2.34, 3.15, 12.71], "O70": [7.55, 8.86, 9.04], "O71": [3.56, 6.8, 2.54], "O72": [4.39, 6.19, 5.83], "O73": [7.95, 3.35, 6.59], "O74": [8.85, 9.33, 1.73], "O75": [2.24, 4.59, 9.07], "O76": [9.74, 7.03, 10.61], "O77": [10.41, 0.63, 9.46], "O78": [-0.12, 12.22, -0.91], "O79": [4.79, 3.04, 9.31], "O80": [6.07, 6.24, 9.05], "O81": [9.17, 0.8, 0.33], "O82": [5.96, 6.42, 0.05], "O84": [7.03, 6.14, 3.98], "O85": [10.85, 3.47, 0.78], "O86": [7.5, 2.09, 10.04], "O87": [0.02, 7.11, 7.27], "O88": [5.14, 3.47, 0.45], "O89": [5.75, 9.35, 0.91], "O90": [1.16, 6.46, 0.84], "O92": [10.57, 3.42, 3.92], "O93": [3.24, 9.26, -1.28], "O94": [6.35, 0.25, 4.51], "O95": [11.16, 3.47, 10.04], "O97": [12.38, 6.15, 10.98], "O98": [12.61, -2.08, 5.86], "O99": [9.77, 9.21, 4.97], "O100": [1.29, 3.98, 3.04], "O101": [5.71, 8.8, 6.69], "O102": [10.8, 4.05, 7.06], "O103": [12.01, 9.73, 2.44], "O104": [10.91, 6.46, 4.1], "O105": [3.7, 0.69, 5.14], "Au106": [1.28, 9.56, 0.06]}}, {"charge": "+1", "unpaired_electrons": 0, "carriers": "on or beside the defect", "lowest_of_the_charges_tried_at_fermi_levels": "above 2.00 eV and below 3.05 eV", "formation_energy_in_r2scan_ev": -0.65, "correction_included_in_hse06_ev": 0.3, "bonds_of_the_added_Au": "O at 2.02, O at 2.02, La at 3.54 Å", "unpaired_electrons_tried_in_either_method": [0, 2], "starts": {"HSE06": 1, "r²SCAN": 20}, "largest_force_ev_per_angstrom": 0.024, "relaxed_positions_of_atoms_that_moved_over_0.15_angstrom": {"La1": [12.06, 4.63, 2.41], "La3": [1.23, 1.14, 0.97], "La4": [11.7, 8.32, 10.04], "La5": [2.72, 1.78, 6.92], "La6": [9.48, 4.81, 5.34], "La7": [5.06, 7.82, 4.34], "La8": [2.15, 6.52, 10.72], "La9": [1.02, 7.82, 2.63], "La10": [4.9, 7.63, 12.97], "La11": [8.46, 6.56, 8.78], "La13": [8.18, 1.23, 5.62], "La14": [11.68, 1.58, 11.28], "La15": [7.9, 9.22, 6.52], "La16": [6.14, 4.41, 5.26], "La20": [9.38, 7.79, 3.09], "La21": [12.2, 2.44, 5.53], "La22": [7.81, 1.53, 12.24], "La24": [8.83, 10.74, 9.62], "La29": [10.47, 10.59, 0.63], "La30": [2.08, 11.22, 3.81], "La31": [7.11, 10.86, 2.63], "La32": [6.35, 4.4, 10.76], "La33": [4.28, 11.18, 0.08], "La34": [5.3, 8.38, 9.05], "La35": [7.57, 8.25, -0.08], "La36": [2.22, 11.1, 9.65], "La37": [3.19, 4.6, 1.23], "La38": [2.87, 2.81, 10.46], "La39": [10.35, 4.99, 11.72], "La40": [9.32, 2.79, 8.66], "La41": [11.25, 7.88, 6.27], "O43": [13.79, 1.29, 9.98], "O44": [10.11, 9.73, 11.22], "O46": [5.93, 0.54, 1.57], "O48": [10.43, 0.72, 6.19], "O49": [3.82, 12.44, 10.93], "O50": [3.96, 11.75, 7.88], "O51": [10.3, 9.51, 8.03], "O52": [6.63, 9.55, 4.44], "O53": [7.62, 3.35, 3.71], "O54": [8.59, 6.53, 1.22], "O56": [4.09, 5.22, 11.34], "O57": [6.82, -0.43, 11.0], "O58": [13.71, 3.64, 7.0], "O59": [7.25, 11.64, 7.21], "O60": [12.56, 0.61, 3.79], "O61": [8.62, 4.62, 9.95], "O62": [3.26, 9.38, 14.06], "O63": [3.13, 0.54, 2.08], "O64": [1.34, 7.0, 4.8], "O66": [13.18, 9.19, 11.72], "O67": [9.08, 6.85, 6.56], "O68": [1.02, 0.71, 5.8], "O69": [2.39, 3.12, 12.68], "O70": [7.61, 8.76, 9.03], "O71": [3.49, 6.75, 2.6], "O73": [7.94, 3.39, 6.63], "O74": [8.63, 9.43, 1.59], "O75": [2.21, 4.53, 9.05], "O76": [9.74, 7.05, 10.63], "O77": [10.37, 0.62, 9.46], "O78": [-0.15, 12.21, -0.93], "O79": [4.79, 3.04, 9.29], "O80": [6.12, 6.12, 8.97], "O81": [9.15, 0.8, 0.37], "O82": [5.87, 6.46, 0.09], "O83": [4.66, 4.13, 3.34], "O84": [6.93, 6.28, 4.0], "O85": [10.87, 3.44, 0.76], "O86": [7.48, 2.16, 10.04], "O87": [-0.01, 7.07, 7.29], "O88": [5.15, 3.47, 0.45], "O89": [5.64, 9.37, 1.11], "O90": [1.16, 6.38, 0.81], "O92": [10.67, 3.38, 3.9], "O93": [3.69, 9.25, -1.27], "O94": [6.31, 0.52, 4.53], "O95": [11.15, 3.47, 10.02], "O97": [12.38, 6.13, 10.99], "O98": [12.5, -2.07, 5.83], "O99": [9.58, 9.22, 4.99], "O100": [1.38, 3.84, 3.0], "O101": [5.54, 8.87, 6.83], "O102": [10.79, 4.0, 7.01], "O103": [11.26, 9.2, 2.64], "O104": [11.06, 6.41, 4.02], "Au106": [1.17, 9.59, 0.05]}}, {"charge": "0", "unpaired_electrons": 1, "carriers": "on or beside the defect", "formation_energy_in_r2scan_ev": 2.44, "bonds_of_the_added_Au": "O at 2.26, La at 3.10, La at 3.16, La at 3.19, La at 3.23 Å", "atoms_with_most_spin": [{"atom": "Au106", "spin": 0.4}, {"atom": "O62", "spin": 0.2, "from_the_added_atom_angstrom": 2.3, "bonds": "Au at 2.26, La at 2.35, La at 2.50, La at 2.59, La at 3.04 Å"}, {"atom": "O66", "spin": 0.11, "from_the_added_atom_angstrom": 2.5, "bonds": "La at 2.36, La at 2.46, La at 2.58, La at 2.62 Å"}], "other_minima": [{"uncorrected_energy_over_this_in_hse06_ev": 0.12, "unpaired_electrons": 1}], "unpaired_electrons_tried_in_either_method": [1], "starts": {"HSE06": 2, "r²SCAN": 23}, "largest_force_ev_per_angstrom": 0.04, "relaxed_positions_of_atoms_that_moved_over_0.15_angstrom": {"La1": [12.05, 4.65, 2.37], "La3": [1.22, 1.18, 1.01], "La4": [11.66, 8.29, 10.0], "La5": [2.62, 1.98, 6.94], "La6": [9.48, 4.79, 5.32], "La7": [5.12, 7.82, 4.45], "La8": [2.13, 6.83, 10.84], "La9": [1.05, 7.85, 2.65], "La10": [4.92, 7.67, 13.09], "La11": [8.38, 6.6, 8.79], "La13": [8.21, 1.19, 5.62], "La14": [11.69, 1.55, 11.25], "La15": [8.0, 9.23, 6.55], "La16": [6.17, 4.36, 5.26], "La18": [10.91, 10.94, 4.13], "La20": [9.38, 7.76, 3.06], "La21": [12.18, 2.41, 5.47], "La22": [7.77, 1.54, 12.26], "La24": [8.82, 10.79, 9.65], "La26": [5.67, 0.74, 9.39], "La27": [5.15, 10.97, 5.98], "La29": [10.56, 10.51, 0.59], "La30": [2.14, 11.21, 3.89], "La31": [7.14, 10.86, 2.62], "La32": [6.3, 4.39, 10.7], "La33": [4.24, 11.2, 0.15], "La34": [5.24, 8.61, 9.05], "La35": [7.57, 8.26, -0.12], "La36": [2.24, 10.95, 9.75], "La37": [3.17, 4.61, 1.15], "La38": [2.86, 2.83, 10.42], "La41": [11.27, 7.84, 6.23], "O43": [13.89, 1.16, 9.95], "O44": [10.11, 9.72, 11.19], "O46": [5.91, 0.55, 1.61], "O47": [4.23, 3.6, 6.17], "O48": [10.45, 0.64, 6.14], "O49": [3.86, 12.5, 10.94], "O50": [4.26, 10.89, 8.3], "O51": [10.25, 9.51, 8.0], "O52": [6.63, 9.58, 4.44], "O53": [7.63, 3.3, 3.72], "O54": [8.58, 6.52, 1.19], "O56": [3.97, 5.12, 11.18], "O57": [6.76, -0.47, 11.06], "O59": [7.32, 11.59, 7.21], "O60": [12.58, 0.62, 3.84], "O61": [8.57, 4.6, 9.92], "O62": [3.55, 9.25, 14.47], "O63": [3.13, 0.58, 2.17], "O64": [1.3, 6.99, 4.78], "O66": [13.12, 9.05, 11.69], "O67": [9.11, 6.82, 6.59], "O68": [1.02, 0.75, 5.83], "O69": [2.34, 3.15, 12.64], "O70": [7.58, 8.8, 9.18], "O71": [3.52, 6.61, 2.64], "O72": [4.04, 6.4, 5.93], "O73": [7.94, 3.36, 6.62], "O74": [8.66, 9.42, 1.57], "O76": [9.74, 7.0, 10.62], "O77": [10.41, 0.62, 9.42], "O78": [-0.2, 12.25, -0.91], "O79": [4.82, 2.97, 9.26], "O80": [6.09, 6.16, 9.01], "O81": [9.11, 0.82, 0.29], "O82": [5.83, 6.45, 0.1], "O83": [4.71, 4.09, 3.33], "O84": [6.94, 6.25, 4.03], "O85": [10.84, 3.46, 0.75], "O86": [7.51, 2.04, 10.03], "O87": [0.0, 7.06, 7.25], "O88": [5.13, 3.49, 0.4], "O89": [5.7, 9.41, 1.05], "O90": [1.23, 6.44, 0.8], "O91": [3.45, 9.55, 5.09], "O92": [10.67, 3.38, 3.85], "O93": [3.43, 9.13, -1.19], "O94": [6.33, 0.49, 4.57], "O95": [11.14, 3.46, 10.0], "O97": [12.48, 6.1, 10.97], "O98": [12.53, -2.07, 5.8], "O99": [9.61, 9.19, 4.94], "O100": [1.38, 3.85, 2.92], "O101": [5.75, 8.68, 6.77], "O102": [10.78, 3.95, 6.98], "O103": [11.31, 9.11, 2.59], "O104": [11.01, 6.37, 4.04], "O105": [3.68, 0.67, 5.19], "Au106": [1.28, 10.02, 0.39]}}, {"charge": "−1", "unpaired_electrons": 0, "carriers": "on or beside the defect", "lowest_of_the_charges_tried_at_fermi_levels": "above 3.05 eV", "formation_energy_in_r2scan_ev": 3.77, "correction_included_in_hse06_ev": -0.21, "bonds_of_the_added_Au": "La at 2.96, La at 3.11, La at 3.11, La at 3.35, La at 3.37 Å", "unpaired_electrons_tried_in_either_method": [0], "starts": {"HSE06": 1, "r²SCAN": 27}, "largest_force_ev_per_angstrom": 0.006, "relaxed_positions_of_atoms_that_moved_over_0.15_angstrom": {"La1": [11.92, 4.59, 2.16], "La3": [1.28, 1.11, 0.95], "La4": [11.72, 8.27, 10.01], "La5": [2.5, 2.17, 6.95], "La6": [9.6, 4.68, 5.34], "La7": [5.02, 8.05, 4.08], "La8": [2.22, 6.91, 10.87], "La9": [0.85, 7.61, 2.59], "La10": [5.31, 7.74, 13.1], "La11": [8.51, 6.67, 8.72], "La12": [2.34, 8.38, 6.72], "La13": [8.25, 1.37, 5.57], "La14": [11.64, 1.42, 11.23], "La15": [8.38, 9.93, 6.72], "La16": [6.17, 4.47, 5.3], "La17": [12.45, 4.91, 8.71], "La19": [6.74, 5.13, 1.93], "La20": [9.19, 7.59, 3.24], "La21": [12.28, 2.48, 5.25], "La23": [9.19, 2.21, 2.16], "La24": [8.79, 10.72, 10.17], "La25": [4.91, 1.83, 3.35], "La27": [5.11, 11.18, 6.04], "La29": [10.81, 10.24, 0.75], "La30": [2.1, 11.34, 3.97], "La31": [7.04, 10.75, 2.82], "La32": [6.32, 4.47, 10.69], "La33": [4.4, 11.25, 0.28], "La34": [5.39, 8.65, 9.52], "La35": [7.76, 8.12, 0.1], "La36": [2.26, 10.9, 9.84], "La37": [3.11, 4.68, 1.15], "La38": [2.82, 2.9, 10.4], "La41": [11.43, 7.74, 6.34], "La42": [2.69, 5.13, 4.61], "O43": [13.96, 1.18, 9.98], "O44": [10.24, 9.6, 11.42], "O46": [6.04, 0.54, 1.69], "O47": [4.07, 3.78, 6.2], "O48": [9.89, -0.31, 6.32], "O49": [3.71, 12.39, 11.17], "O50": [4.41, 10.66, 8.43], "O51": [10.41, 9.25, 8.08], "O52": [6.53, 7.54, 2.35], "O53": [7.43, 3.05, 3.72], "O54": [8.99, 6.31, 1.24], "O55": [1.03, 9.99, 8.0], "O56": [3.95, 5.11, 11.14], "O59": [7.08, 12.07, 7.24], "O60": [12.52, 0.55, 3.82], "O61": [8.58, 4.68, 9.84], "O62": [5.72, 9.6, 14.56], "O63": [3.17, 0.73, 2.26], "O64": [1.4, 7.13, 4.79], "O66": [13.19, 9.0, 11.69], "O67": [10.23, 5.89, 7.26], "O69": [2.3, 3.11, 12.66], "O70": [7.61, 9.06, 8.77], "O71": [3.33, 6.8, 2.52], "O72": [4.29, 6.59, 5.86], "O73": [7.74, 3.55, 6.68], "O74": [8.73, 9.48, 1.82], "O76": [9.71, 7.02, 10.59], "O77": [10.25, 0.43, 9.48], "O78": [-0.21, 12.07, -0.86], "O79": [4.73, 2.97, 9.21], "O81": [8.94, 0.85, 0.12], "O82": [5.94, 6.26, -0.02], "O83": [4.7, 4.29, 3.33], "O84": [7.77, 5.94, 4.5], "O85": [10.81, 3.28, 0.57], "O87": [0.42, 7.14, 7.35], "O88": [5.06, 3.5, 0.46], "O89": [5.89, 9.26, -0.65], "O90": [1.07, 6.33, 0.7], "O91": [3.51, 9.7, 5.13], "O92": [10.64, 3.31, 3.62], "O93": [3.09, 8.82, -1.08], "O94": [6.32, 0.47, 4.6], "O95": [11.11, 3.34, 9.9], "O96": [3.34, 7.45, 8.68], "O97": [12.45, 6.04, 10.92], "O98": [12.55, -1.97, 5.87], "O99": [9.65, 8.86, 5.16], "O100": [1.36, 4.05, 2.92], "O101": [6.56, 9.61, 5.03], "O102": [10.35, 2.73, 6.5], "O103": [11.33, 8.93, 2.7], "O104": [11.11, 6.31, 4.12], "O105": [3.66, 0.84, 5.28], "Au106": [1.66, 9.94, 0.95]}}]}